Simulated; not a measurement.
{"formula": "Cm2SBr4", "space_group": "C2/c", "property": "relaxed structure and formation energy", "method": {"name": "r²SCAN+rVV10", "program": "dft", "known_error": "On compounds of Pa to Cm in our tests, with or without rVV10, it missed over 50 measured formation enthalpies by 0.07 to 0.08 eV per atom and 147 volumes by 2.2% on average."}, "notes": ["DFT took every step of the relaxation. No distortion of lower symmetry was looked for, except any that an order of spins or orbitals brings, so the crystal may be unstable against one.", "The values with spin–orbit coupling rest on a further run, with no atom moved and the spins started along c. All the others leave it out. With Pa to Cm we haven't tested the coupling's effect on the formation energy against measurement, and it can differ much between functionals and between programs.", "The hull is built from a list of measured and predicted phases of these elements, in the same method. Most of those were relaxed by a learned potential and then loosely by DFT, which in a few left the potential's cell as it was.", "In our tests the cohesive energies of Th to Cm missed by up to 1 eV per atom.", "The density takes Cm's mass number as 247.", "A label such as Br1 counts that element's sites, in the structure's order.", "Our list of phases has no other structure of this formula, so none was compared.", "Nearly all the compounds of Cm from which the hull is built are copies of like elements' compounds, so a missing competing phase is likelier than usual.", "Curium has no stable isotope, so this crystal is radioactive.", "Its gap is called direct or indirect in the zone of the magnetic cell, which is twice as large as the crystal's primitive cell and folds its bands.", "The gap of a halide in r²SCAN+rVV10 is typically 25 to 35% too narrow, by our tests.", "With spin–orbit coupling a gap in r²SCAN+rVV10 is usually too narrow, so it needn't be nearer the real one than the gap without.", "r²SCAN+rVV10 can choose the wrong magnetic order, or give one to a crystal that really has none."], "caution": "Some of these results are doubtful; see the notes after them.", "values": {"formation_energy_eV_per_atom": -2.109, "energy_above_hull_meV_per_atom": 7, "cohesive_energy_eV_per_atom": 4.58, "band_gap_eV": 2.92, "gap_is_direct": false, "least_direct_gap_eV": 2.93, "density_g_per_cm3": 7.39, "volume_Å3_per_atom": 27.14, "magnetic_order": "antiferromagnetic", "kind_of_order_is_decided_in_this_method": true, "net_moment_μB_per_formula_unit": 0.0, "formation_energy_with_spin_orbit_eV_per_atom": -2.08, "band_gap_with_spin_orbit_eV": 2.59, "dimensions_of_bonding": 3, "is_polar": false, "nearest_neighbours_Å": {"Cm–S": 2.8, "Cm–Br": 2.92}, "neighbours": {"Cm": "2 S at 2.80 Å and 6 Br at 2.92 to 3.29 Å", "S": "4 Cm at 2.80 Å", "Br1": "3 Cm (1 at 2.93, 1 at 2.94 and 1 at 3.29 Å)", "Br2": "3 Cm (1 at 2.92, 1 at 3.02 and 1 at 3.20 Å)"}, "lowest_mixture_of_other_formulas": [{"formula": "CmBr3", "space_group": "Cmcm", "share_of_atoms": 0.571, "formation_energy_eV_per_atom": -2.057, "structure_is_by_analogy": true}, {"formula": "CmSBr", "space_group": "P2_1/c", "share_of_atoms": 0.429, "formation_energy_eV_per_atom": -2.195, "structure_is_by_analogy": true}], "energy_above_that_mixture_meV_per_atom": 7}, "structure": {"cell": {"a": 15.872, "b": 6.689, "c": 7.231, "beta": 98.12}, "sites": [["Cm", "8f", 0.1018, 0.1982, 0.0722], ["S", "4e", 0, 0.9392, 0.25], ["Br", "8f", 0.0897, 0.3879, 0.4322], ["Br", "8f", 0.2184, 0.0857, 0.8118]], "relaxed_in": "r²SCAN+rVV10", "before_relaxation": {"source": "a guess, made by putting other elements into another crystal's structure, with its cell estimated from like compounds, by learned potentials and a fit to DFT's volumes", "space_group": "C2/c", "cell": {"a": 16.031, "b": 6.731, "c": 7.314, "beta": 98.02}, "sites": [["Cm", "8f", 0.1004, 0.1978, 0.0722], ["S", "4e", 0, 0.9402, 0.25], ["Br", "8f", 0.089, 0.3893, 0.4299], ["Br", "8f", 0.2167, 0.0831, 0.8168]]}}, "notes_on_the_results": {"notes": ["Through its 2 S and 6 Br, Cm shares a face with 1 Cm, edges with 5 Cm, and corners with 5 Cm.", "The formation energy is relative to antiferromagnetic distorted double hcp Cm, orthorhombic S₈ and solid Br₂.", "The relaxed crystal is itself among the listed phases, one built by analogy with a form of Sm₂SCl₄.", "Its band edges weren't searched for again with spin–orbit coupling, so its gap with that may be too wide."]}, "run_times": {"relaxation_and_ground_state": ["r²SCAN+rVV10 single point, 5 runs (14 atoms, spin-polarised): from 60 s (30 k-points, light settings) to 2.2 min (30 k-points) on 4 vCPUs (Intel Xeon), summing to 6.3 min.", "r²SCAN+rVV10 single point, 14 runs (spin-polarised): from 13 s (28 atoms, 16 k-points, light settings) to 2.4 min (14 atoms, 120 k-points) on 16 vCPUs, summing to 12 min.", "r²SCAN+rVV10 relaxation (14 atoms, 30 k-points, spin-polarised, 7 steps): 2.7 min on 16 vCPUs (Intel Xeon).", "r²SCAN+rVV10 single point with band energies, 4 runs (28 atoms, spin-polarised): from 2.7 min (60 k-points, bands at 11 k-points) to 4.6 min (8 k-points, bands at 14 k-points) on 16 vCPUs (Intel Xeon), summing to 13 min.", "r²SCAN+rVV10+SOC single point with band energies (28 atoms, 8 k-points, bands at 14 k-points): 17 min on 16 vCPUs (Intel Xeon).", "Together these used 12 vCPU-hours."]}}